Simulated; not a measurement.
{"formula": "ScSi", "space_group": "Cmcm", "property": "Bader charges", "method": {"name": "r²SCAN, with Bader's analysis of the density", "program": "our DFT code", "known_error": "In our tests on over 100 crystals, our DFT code's and VASP's mean charges of an element differed by 0.01 e in the median, and by about 0.3 e at most, in perchlorates, where our DFT code's match a calculation with all the electrons."}, "notes": ["A Bader charge is not an oxidation state: in a salt it's usually smaller, and in an alloy it also counts how the atoms share the space.", "Our own script averages the atoms' charges, and gives any maximum of the density on a bond between two like atoms of a non-metal or metalloid to those atoms.", "Electrons between the atoms, as in an electride, count as an atom's unless the density has a maximum there."], "structure": {"cell": {"a": 3.992, "b": 9.892, "c": 3.663}, "sites": [["Sc", "4c", 0, 0.139, 0.25], ["Si", "4c", 0, 0.4193, 0.25]], "relaxed_in": "r²SCAN", "starting_structure": "a calculated one from the Materials Project"}, "values": {"mean_charges_e": {"Sc": 1.47, "Si": -1.47}, "mean_basin_volumes_Å3": {"Sc": 11.7, "Si": 24.4}}, "ground_state": {"method": "r²SCAN", "program": "our DFT code", "energy_above_hull_meV_per_atom": 0, "magnetic_order": "none"}, "run_times": {"this_property": ["Our DFT code, r²SCAN single point with Bader charges (4 atoms, 2,880 k-points): 20 s on 4 vCPUs (Intel Xeon)."]}}